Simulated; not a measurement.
{"formula": "Nb6Co16Si7", "space_group": "Fm-3m", "property": "magnetic moments under pressure", "method": {"name": "r²SCAN, from cells of slightly less and more volume with the shape and atoms relaxed, at 0 K", "program": "dft", "known_error": "In our tests of r²SCAN on three strongly magnetic metals, the net moment's fall with pressure was within 12% of the measured one in two of them, but three times too small in YFe₂, and in 29 crystals whose d ln m/d ln V was 1 or more, another meta-GGA found no magnetic order in half, and typically differed by a factor of two in the rest."}, "notes": ["The remaining notes are on the crystal's structure and ground state.", "r²SCAN can give a metal moments that are too large, or that the real one lacks, and can choose the wrong order."], "structure": {"cell": {"a": 11.165}, "sites": [["Nb", "24e", 0.2952, 0, 0], ["Co", "32f", 0.1185, 0.1185, 0.1185], ["Co", "32f", 0.3289, 0.3289, 0.3289], ["Si", "4a", 0, 0, 0], ["Si", "24d", 0, 0.25, 0.25]], "relaxed_in": "r²SCAN", "starting_structure": "a calculated one from the Materials Project"}, "values": {"log_moment_slope_with_log_volume": 2.26, "hydrostatic_bulk_modulus_GPa": 228}, "ground_state": {"method": "r²SCAN", "program": "dft", "energy_above_hull_meV_per_atom": 0, "magnetic_order": "antiferromagnetic"}, "notes_on_the_results": {"notes": ["With 2% less and more volume (steps of 0.02 in ln V), and the shape and atoms relaxed, in the same magnetic order, the pressure changes by +4.76 and −4.35 GPa, which is a bulk modulus of 228 GPa.", "The integral of the spin density's size, which is 0.68 μB per atom, changes by −4.60% when squeezed and by +4.46% when stretched, so d ln m/d ln V is 2.26."]}, "run_times": {"this_property": ["r²SCAN relaxation in a fixed cell, 3 runs (29 atoms, 7×7×7 k-mesh, spin-polarised): from 74 s (2 steps) to 1.9 min (4 steps) on 16 vCPUs (AMD EPYC), summing to 4.9 min."]}}